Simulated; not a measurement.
{"formula": "Rh4Zn2AlSn", "space_group": "P4/mmm", "property": "plasma frequency and Fermi velocity", "method": {"name": "r²SCAN", "program": "The DFT code and BoltzTraP2 26.3.1", "known_error": "In our tests on 28 metals, its plasma frequencies missed the measured ones by 13% in the median and were mostly too high, most of all in the magnets Fe and FeSn, at 1.7 and 2.6 times the measured."}, "notes": ["BoltzTraP2 interpolated the bands from 432 irreducible k-points. The sums over the Fermi surface are at 300 K, without spin–orbit coupling. The plasma frequency is Drude's, unscreened. All electrons are taken to have one mean free path λ, which isn't calculated. Correlations that make electrons heavier are left out."], "values": {"plasma_frequency_eV": 4.82, "rms_fermi_velocity_1e5_m_per_s": 8.78, "resistivity_times_mean_free_path_1e-16_ohm_m2": 21.5, "lowest_plasma_frequency_eV": 4.79, "highest_plasma_frequency_eV": 4.83, "resistivity_times_mean_free_path_along_best_axis_1e-16_ohm_m2": 21.5, "resistivity_times_mean_free_path_along_worst_axis_1e-16_ohm_m2": 21.5}, "structure": {"cell": {"a": 4.298, "c": 6.091}, "sites": [["Rh", "4i", 0, 0.5, 0.2583], ["Zn", "1a", 0, 0, 0], ["Zn", "1d", 0.5, 0.5, 0.5], ["Al", "1b", 0, 0, 0.5], ["Sn", "1c", 0.5, 0.5, 0]], "relaxed_in": "r²SCAN", "starting_structure": "a calculated one from the Open Quantum Materials Database"}, "ground_state": {"method": "r²SCAN", "program": "dft", "energy_above_hull_meV_per_atom": 6, "magnetic_order": "none"}, "notes_on_the_results": {"notes": ["The plasma frequency is 4.83 eV in the ab plane and 4.79 along c, with a root mean square of 4.82. On their own k-mesh, these sums have 0.16 states per eV and atom at the Fermi level."]}, "run_times": {"this_property": ["r²SCAN single point with band energies, 2 runs (8 atoms, 392 k-points): 9 s (bands at 75 k-points) and 12 s (bands at 180 k-points) on 4 vCPUs (AMD EPYC).", "r²SCAN single point with band energies, 3 runs (8 atoms, 392 k-points): from 9 s to 18 s (both of those: bands at 320 k-points) on 16 vCPUs, summing to 37 s.", "BoltzTraP2, band interpolation and Boltzmann transport, 3 runs (8 atoms, 6 bands): from 12 s (75 irreducible k-points) to 15 s (432 irreducible k-points) on 4 vCPUs (AMD EPYC), summing to 40 s.", "Together these used 14 vCPU-minutes."]}}